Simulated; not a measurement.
{"material": "amorphous Al₅₁Hf₄₉ oxynitride with 24% N", "family": "amorphous high-κ oxides", "design": {"base": "Al", "second": "Hf", "second_percent": 49, "third": null, "third_percent": 0, "fourth": null, "fourth_percent": 0, "nitrogen": 24}, "nominal_atomic_percent": {"Al": 19.94, "Hf": 19.16, "N": 14.62, "O": 46.29}, "method": "One cell of this glass, which learned potentials quenched from the melt and DFT then relaxed. One cell's values scatter about the glass's. Springs kept the hot anions from pairing. So fast a quench leaves more disorder than a real glass has, and the composition may really crystallise or unmix. VASP then calculated the cells in r²SCAN+rVV10 at one k-point, without spin. A cell counts as relaxed if no force is over 0.15 eV/Å. A learned potential proposes how the ions follow a strain or a field, and directions in which it slides are pinned. That can leave one cell's modulus a fifth too high. The moduli are Voigt's averages, an upper bound. Neighbours are counted within 1.32 times the cation's usual distance to its three nearest anions, and their means are over the cations. The mean bond length averages each kind of bond's median. The formation energy is from the elements' crystals and molecules, whose runs had their own cutoff and k-meshes, with no correction. The electrons' responses are plain r²SCAN's. The spectrum is of independent electrons on a finer mesh, with the empty bands raised by HSE06's shift. Tauc's line is fitted where α is 30,000 to 200,000 per cm, and no gap is given where it ends well below the cells' lowest transitions. The index is at 633 nm, from ε∞ in a finite field, with that spectrum's dispersion.", "check_against_measurements": {"summary": "Against measurements on dense films and bulk glasses of oxides and oxynitrides, this method's mean error, and its root-mean-square error in a change, were: density 1% low and 5% (45 cases); Young's modulus 18% low and 21% (29 cases); index 1% high and 3% (34 cases); dielectric constant κ 3% low and 37% (76 cases); Tauc gap 13% low and 23% (31 cases, and 1 with no value). Over amorphous materials of all sorts, they were 1% high and 2% for 50 bond lengths, and 1% high and 13% for 53 coordination numbers. No formation energy or thermal conductivity was compared.", "properties": {"density": {"bar": "met", "least_change_taken_as_resolved": "12%"}, "Young's modulus": {"bar": "missed, with an error in a change of 21% (23% among films), against a bar of 11% and 64% for predicting no change", "least_change_taken_as_resolved": "26%"}, "refractive index": {"bar": "missed, with an error in a change of 4.1% among films, against a bar of 3.5% and 19% for predicting no change", "least_change_taken_as_resolved": "7%"}, "dielectric constant κ": {"bar": "missed, with an error in a change of 37% (45% among films), against a bar of 15% and 90% for predicting no change", "least_change_taken_as_resolved": "57%"}, "Tauc gap": {"bar": "missed, with an error in a change of 23%, against a bar of 9% and 39% for predicting no change", "least_change_taken_as_resolved": "26%"}, "mean bond length": {"bar": "missed, with an error in a change of 2.7% among films, against a bar of 2% and 22% for predicting no change", "least_change_taken_as_resolved": "4%"}, "mean coordination number": {"bar": "missed, with an error in a change of 13% (15% among films), against a bar of 10% and 69% for predicting no change", "least_change_taken_as_resolved": "17%"}}}, "atoms_in_the_cell": {"Al": 21, "Hf": 19, "N": 15, "O": 47}, "density_g_per_cm3": 6.903, "youngs_modulus_gpa": 179.405, "mean_coordination": 5.375, "mean_bond_length_angstrom": 2.001, "formation_energy_ev_per_atom": -2.945, "static_dielectric_constant": 14.987, "refractive_index": 2.072, "tauc_gap_ev": 4.108, "bulk_modulus_gpa": 155.232, "shear_modulus_gpa": 68.612, "electronic_dielectric_constant": 4.139, "hse06_gap_between_levels_at_gamma_ev": 4.128, "failures": [], "structure_from_the_learned_potential": {"cubic_cell_side_angstrom": 10.589, "positions_angstrom": {"Al": [[8.206, 2.52, 2.513], [8.939, 8.418, 6.317], [3.935, 6.474, 1.638], [5.529, 5.554, 8.84], [5.061, 3.641, 7.103], [9.148, 7.086, 3.417], [5.358, 0.934, 8.528], [1.725, 4.085, 1.133], [1.986, 1.492, 3.213], [6.057, 4.556, 2.587], [6.029, 9.881, 6.649], [2.61, 1.789, 6.529], [8.487, 5.22, 7.707], [7.54, 3.421, 4.955], [2.213, 0.129, 0.493], [0.124, 8.576, 10.223], [10.151, 1.28, 10.324], [7.925, 7.972, 8.932], [8.319, 0.05, 8.778], [0.022, 4.208, 3.332], [6.444, 10.502, 0.937]], "Hf": [[2.859, 3.251, 9.09], [6.997, 7.742, 1.657], [10.46, 3.483, 8.482], [9.743, 10.329, 1.846], [9.776, 5.67, 0.246], [5.134, 1.728, 4.31], [4.913, 8.589, 9.698], [4.826, 2.281, 1.299], [0.581, 9.912, 5.073], [2.691, 9.384, 7.859], [6.897, 6.445, 5.501], [3.66, 6.368, 6.508], [1.403, 7.659, 2.508], [2.211, 6.407, 9.319], [0.532, 6.079, 5.708], [2.893, 4.194, 4.152], [7.518, 2.933, 10.045], [3.982, 8.724, 4.369], [7.378, 10.182, 4.096]], "N": [[5.362, 10.247, 4.892], [5.972, 1.324, 10.266], [9.226, 1.702, 1.277], [7.398, 1.673, 4.025], [1.143, 4.53, 9.824], [9.711, 10.104, 10.356], [8.771, 4.583, 9.428], [2.99, 1.934, 4.736], [9.104, 1.867, 8.925], [3.782, 4.972, 8.672], [6.876, 3.418, 1.397], [4.08, 2.099, 7.787], [7.757, 9.741, 2.06], [4.781, 9.827, 7.979], [4.621, 3.452, 3.044]], "O": [[2.437, 6.238, 4.769], [9.003, 3.636, 3.705], [0.843, 7.002, 0.54], [1.332, 1.463, 10.204], [3.676, 7.033, 0.034], [4.984, 7.085, 4.95], [5.952, 2.827, 5.791], [1.989, 9.141, 3.91], [1.298, 8.32, 8.923], [5.637, 5.803, 7.061], [2.985, 0.952, 1.843], [3.736, 7.543, 8.292], [0.21, 8.191, 6.074], [7.319, 7.694, 3.596], [6.22, 3.875, 8.701], [1.157, 9.411, 1.172], [3.24, 9.912, 9.924], [0.906, 4.196, 4.888], [5.447, 8.957, 1.044], [3.804, 4.353, 5.945], [9.275, 7.455, 9.931], [1.716, 0.185, 6.625], [3.475, 7.848, 2.585], [10.553, 4.405, 1.558], [6.794, 4.932, 4.109], [8.988, 6.809, 5.19], [3.274, 3.305, 0.467], [8.867, 9.214, 7.901], [5.561, 0.763, 2.353], [0.449, 0.638, 3.447], [6.352, 6.958, 9.604], [10.145, 8.541, 3.042], [8.606, 6.47, 1.755], [5.624, 6.12, 1.861], [1.767, 6.181, 7.298], [1.582, 3.15, 2.719], [9.113, 9.921, 5.148], [7.772, 4.544, 6.3], [2.577, 5.433, 2.095], [7.07, 9.406, 9.731], [0.136, 6.155, 3.459], [7.104, 8.63, 5.997], [3.113, 8.467, 6.116], [1.507, 2.781, 7.538], [6.922, 0.577, 7.607], [8.067, 6.889, 7.5], [10.142, 4.907, 7.144]]}}, "structure_relaxed_by_dft": {"cubic_cell_side_angstrom": 10.578, "positions_angstrom": {"Al": [[8.174, 2.518, 2.512], [8.937, 8.409, 6.315], [3.928, 6.477, 1.628], [5.533, 5.53, 8.855], [5.067, 3.64, 7.094], [9.127, 7.084, 3.408], [5.367, 0.943, 8.512], [1.719, 4.076, 1.132], [1.987, 1.494, 3.209], [6.039, 4.566, 2.6], [6.018, 9.863, 6.638], [2.609, 1.785, 6.522], [8.469, 5.206, 7.706], [7.537, 3.402, 4.955], [2.218, 0.118, 0.503], [0.133, 8.56, 10.224], [10.149, 1.26, 10.282], [7.923, 7.961, 8.928], [8.314, 0.05, 8.756], [0.016, 4.205, 3.336], [6.428, 10.495, 0.949]], "Hf": [[2.861, 3.26, 9.07], [6.993, 7.724, 1.625], [10.45, 3.479, 8.458], [9.719, 10.339, 1.831], [9.771, 5.661, 0.25], [5.118, 1.723, 4.302], [4.913, 8.588, 9.685], [4.828, 2.292, 1.29], [0.571, 9.919, 5.068], [2.687, 9.377, 7.852], [6.891, 6.435, 5.504], [3.666, 6.366, 6.511], [1.396, 7.648, 2.518], [2.211, 6.413, 9.311], [0.53, 6.085, 5.711], [2.886, 4.215, 4.147], [7.554, 2.898, 10.083], [3.969, 8.699, 4.362], [7.365, 10.151, 4.092]], "N": [[5.352, 10.222, 4.881], [5.973, 1.315, 10.261], [9.138, 1.728, 1.198], [7.399, 1.654, 4.03], [1.148, 4.516, 9.816], [9.694, 10.084, 10.342], [8.761, 4.565, 9.424], [2.988, 1.927, 4.73], [9.12, 1.853, 8.88], [3.78, 4.982, 8.664], [6.848, 3.426, 1.407], [4.072, 2.093, 7.764], [7.748, 9.731, 2.043], [4.774, 9.823, 7.965], [4.61, 3.452, 3.044]], "O": [[2.436, 6.25, 4.754], [8.993, 3.614, 3.704], [0.849, 6.988, 0.537], [1.331, 1.451, 10.213], [3.683, 7.03, 0.027], [4.988, 7.073, 4.949], [5.945, 2.82, 5.778], [1.968, 9.122, 3.912], [1.294, 8.309, 8.914], [5.642, 5.794, 7.073], [2.989, 0.954, 1.845], [3.729, 7.551, 8.285], [0.218, 8.193, 6.068], [7.311, 7.696, 3.578], [6.22, 3.853, 8.713], [1.145, 9.398, 1.166], [3.236, 9.903, 9.908], [0.906, 4.199, 4.888], [5.438, 8.952, 1.049], [3.812, 4.359, 5.935], [9.264, 7.446, 9.941], [1.708, 0.189, 6.623], [3.462, 7.845, 2.573], [10.539, 4.399, 1.566], [6.796, 4.927, 4.112], [8.98, 6.815, 5.182], [3.267, 3.296, 0.462], [8.87, 9.199, 7.897], [5.549, 0.774, 2.359], [0.441, 0.639, 3.426], [6.356, 6.939, 9.622], [10.121, 8.539, 3.021], [8.589, 6.441, 1.761], [5.612, 6.127, 1.869], [1.77, 6.181, 7.291], [1.582, 3.15, 2.721], [9.105, 9.91, 5.144], [7.774, 4.524, 6.297], [2.575, 5.429, 2.091], [7.05, 9.384, 9.709], [0.129, 6.153, 3.459], [7.105, 8.622, 5.982], [3.114, 8.461, 6.111], [1.505, 2.79, 7.514], [6.921, 0.565, 7.588], [8.059, 6.88, 7.496], [10.132, 4.934, 7.149]]}}, "run_times": ["melt and quench on the learned potential PET-MAD-S 1.6 (with VASP's single points, to correct its pressure), 6 runs (97 to 102 atoms): 7,123 to 8,279 s each on 4 vCPUs (AMD EPYC).", "r²SCAN+rVV10 relaxation in VASP, 6 runs (97 to 102 atoms): 293 to 574 s each on 16 vCPUs (AMD EPYC, Intel Xeon).", "r²SCAN response to a field in VASP, 4 runs (100 to 102 atoms): 719 to 1,731 s each on 16 vCPUs (AMD EPYC, Intel Xeon).", "r²SCAN+rVV10 force constants in VASP, 4 runs (100 to 102 atoms): 526 to 689 s each on 16 vCPUs (AMD EPYC).", "r²SCAN+rVV10 elastic constants in VASP, 6 runs (97 to 102 atoms): 743 to 1,430 s each on 16 vCPUs (AMD EPYC, Intel Xeon).", "HSE06 levels in VASP, 4 runs (100 to 102 atoms): 142 to 282 s each on 16 vCPUs (AMD EPYC, Intel Xeon).", "r²SCAN optical spectrum in VASP, 4 runs (100 to 102 atoms): 643 to 1,006 s each on 16 vCPUs (AMD EPYC, Intel Xeon)."]}